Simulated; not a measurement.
{"formula": "ScTc2", "space_group": "P6_3/mmc", "property": "optical response and colour of a metal", "method": {"name": "r²SCAN", "program": "dft", "known_error": "In our tests on 21 metals, its reflectance near 633 nm missed the measured one by 4 percentage points in the median, but by 19 to 28 in copper, TiN and AuAl₂, and in an earlier test by 38 in VN."}, "notes": ["The spectrum is that of independent particles, without local fields or spin–orbit coupling. The free electrons' damping isn't calculated, but taken as 0.1 eV. The transitions between bands are smeared by 0.1 eV, and their lifetimes, which would smooth peaks and dips, are left out.", "A reflectance is a flat surface's at normal incidence, and the colour is that of its mirror reflection in daylight. They and ε are means over polarisations. The film is free-standing and has that mean ε, and the sunlight is AM1.5G. The sphere is far smaller than the wavelength, and a value for a range is a mean over photon energy.", "The lowest plasmon is taken as the first energy at which ε₁ rises through zero with an ε₂ under 2, or under 5 if that zero is sharp. The strongest peak of energy loss can lie far higher. Over 8 eV ε₁ often grazes zero, so the plasmon can be many eV wide, and another zero could have counted. Its energy hasn't been tested against measurement."], "structure": {"cell": {"a": 5.209, "c": 8.564}, "sites": [["Sc", "4f", "1/3", "2/3", 0.0626], ["Tc", "2a", 0, 0, 0], ["Tc", "6h", 0.8277, 0.6554, 0.25]], "relaxed_in": "r²SCAN", "starting_structure": "a calculated one from the Materials Project"}, "values": {"unscreened_plasma_energy_of_free_electrons_eV": 4.39, "least_unscreened_plasma_energy_over_polarisations_eV": 4.33, "polarisation_of_plasmon_and_onset": "none, as they are those of the mean ε", "lowest_plasmon_eV": 10.36, "interband_onset_eV": null, "reflectance_percent": {"450 nm": 59, "550 nm": 64, "633 nm": 67, "650 nm": 68}, "permittivity_at_633_nm": {"ε1": -8.8, "ε2": 33}, "interband_ε2": {"0.5 eV": 81, "0.75 eV": 75, "1 eV": 63, "1.25 eV": 52, "1.5 eV": 41, "2 eV": 31, "3 eV": 20, "5 eV": 11}, "plasmonic_quality_−ε1/ε2_at_633_nm": 0.27, "colour_CIELAB": {"L*": 84, "a*": 2, "b*": 5, "C*": 5}, "sunlight_absorbed_by_an_opaque_piece_percent": 33, "daylight_through_a_10_nm_film_percent": 16, "width_of_hyperbolic_range_eV": 0.0, "absorption_of_a_small_sphere_in_water_um2_per_um3": {"400 to 700 nm": 11, "700 to 1350 nm": 3.0}, "mean_interband_ε2_from_800_to_2500_nm": 62}, "ground_state": {"method": "r²SCAN", "program": "dft", "energy_above_hull_meV_per_atom": 0, "magnetic_order": "none"}, "notes_on_the_results": {"notes": ["The free electrons' plasma energy is 4.39 eV (4.3 across c and 4.5 along c). With the transitions between bands, the lowest plasmon lies at 10.36 eV, where the mean ε₁ rises through zero and ε₂, with the free electrons' part, is 1.1.", "The mean ε₂ of the transitions between bands is already over 1 at 0.3 eV, the lowest energy that is looked at, so no onset is given. A clear window, in which it stays under 1 just above the plasmon, is looked for only where the plasmon lies under 5 eV.", "The absorption of a small sphere of it in water has no strong, clear peak between 0.5 and 5 eV, but rises to 45 μm² per μm³ by 5 eV. The sphere's plasmon needs ε₁ near −3.5 and a small ε₂."]}, "run_times": {"this_property": ["r²SCAN single point with independent-particle optics (12 atoms, 405 k-points, 120 empty bands): 35 min on 4 vCPUs (AMD EPYC)."]}}